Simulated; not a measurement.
{"formula": "Ti3Ir2Ga", "space_group": "P4/mmm", "property": "Mössbauer parameters", "of": {"nucleus": "193Ir"}, "method": {"name": "r²SCAN", "program": "dft", "known_error": "These runs use the DFT code's usual PAW data, as the ground state did."}, "notes": ["The hyperfine field rests on the calculated magnetic order, leaves out its orbital and dipolar parts, which can be as large, and isn't given as a value. It has hardly been tested at this nucleus, and may be several times off.", "Spin–orbit coupling is left out, which can move the gradients at and beside Ir. In our tests it moved some heavy elements' by next to nothing, and Bi's in Bi₂Se₃ by over half.", "The gradients are those of the magnetic state, whose order, uneven filling of the orbitals or slight distortion can give a site a gradient or an asymmetry that the structure's symmetry forbids.", "The remaining notes are on the crystal's structure and ground state.", "r²SCAN can give a metal moments that are too large, or that the real one lacks, and can choose the wrong order."], "caution": "The crystal's structure or ground state is in some doubt; see the notes after the results.", "values": {"sites": {"Ir": {"isomer_shift_mm_per_s": 1.37, "quadrupole_splitting_mm_per_s": 1.11, "Vzz_1e21_V_per_m2": 7.2, "asymmetry": 0, "Vzz_axis": "along c", "contact_hyperfine_field_T": null}}}, "structure": {"cell": {"a": 2.897, "c": 10.994}, "sites": [["Ti", "1a", 0, 0, 0], ["Ti", "2g", 0, 0, 0.3171], ["Ir", "2h", 0.5, 0.5, 0.1523], ["Ga", "1d", 0.5, 0.5, 0.5]], "relaxed_in": "r²SCAN", "starting_structure": "a calculated one from the Alexandria database"}, "ground_state": {"method": "r²SCAN", "program": "dft", "energy_above_hull_meV_per_atom": 40, "magnetic_order": "antiferromagnetic", "kind_of_order_is_decided_in_this_method": false}, "notes_on_the_results": {"notes": ["The parameters are for atoms at rest. Velocities are for the γ ray of 73 keV. The splitting has the sign of eQVzz, for the ground level's tabulated quadrupole moment Q of +751 mb (Stone, IAEA, INDC(NDS)-0833, 2021).", "At Ir the calculation gives a contact hyperfine field of size 10.6 T.", "By Löwdin's projections in the DFT code, Ir's d orbitals hold 7.97 electrons, and dxy + dx²−y² − (dxz + dyz)/2 − dz² is −0.05, with z along the axis of Vzz. These counts move charge from anions to cations, so they compare only between sites with like neighbours, and to about 0.03 electron. A positive imbalance makes Vzz more positive, but uneven p orbitals, which aren't counted, often outweigh it.", "The isomer shift is against Ir metal, from the density at the nucleus by a straight line that is fitted to the measured shifts of 7 sites. So few sites make the known error itself unsure, and five of them are complex ions, which we calculated in salts of our own choice.", "The remaining notes are on the crystal's structure and ground state.", "The magnetic order is undecided, since the lowest states are too close to rank with confidence."]}, "run_times": {"this_property": ["r²SCAN single point with electric field gradients (12 atoms, 968 k-points, spin-polarised): 3.0 min on 4 vCPUs (Intel Xeon).", "r²SCAN single point with electric field gradients on a coarser k-mesh as a check (12 atoms, 576 k-points, spin-polarised): 85 s on 4 vCPUs (Intel Xeon).", "r²SCAN single point (12 atoms, 576 k-points, spin-polarised): 29 s on 16 vCPUs (AMD EPYC).", "Together these used 26 vCPU-minutes."]}}